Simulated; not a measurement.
{"title": "On amorphous ZrF₄, one Zr atom takes 3 OCH₃ in exchange for the surface's halide", "sort": "ligand exchange", "process": "A model of a step in thermal atomic layer etching. Materials and reagents are varied systematically, so this pair needn't be a known or workable etch.", "surface": "amorphous ZrF₄. The reacting atom is one of the top Zr atoms, chosen for its low coordination. It starts with 6 F as neighbours, of which 1 F is terminal.", "notation": "Each energy is that of its equation's right side less the left, so it's negative where energy is released. What isn't in square brackets is a gas.", "series": [{"series": "On fluorides and fluorinated surfaces, a metal atom takes 3 OCH₃ in exchange for the surface's halide", "what_changes": "the surface", "here": "amorphous ZrF₄"}, {"series": "On surfaces of ZrF₄, a metal atom takes 3 OCH₃ in exchange for the surface's halide", "what_changes": "the face or the site", "here": "amorphous ZrF₄"}, {"series": "On amorphous ZrF₄, one Zr atom takes 3 of an anionic ligand in exchange for the surface's halide", "what_changes": "the ligand", "here": "OCH₃"}, {"series": "On amorphous ZrF₄, one Zr atom takes one OCH₃ after another", "what_changes": "their number", "here": 3}], "method": {"slab": "The slab is the lowest of 16 melts that were quenched within about 25 ps by the learned potential PET-MAD with D3(BJ). Both its sides were relaxed in r²SCAN+rVV10 before its lowest atoms were held. For this record DFT relaxed all but the 29 held atoms of the slab's 105 (Zr₂₁F₈₄), in a periodic cell of 11.80 by 11.80 Å at 90° (1.39 nm²) that is 32.5 Å high.", "dft": "Plane-wave PAW DFT in our DFT code, with a cutoff of 570 eV (around which the plane waves fade out), the Γ point alone, Gaussian smearing of 0.02 eV and a dipole correction. Each gas is one molecule in a box, at the same cutoff. Structures were converged on r²SCAN+rVV10's own forces, to 0.03 eV/Å unless a doubt says otherwise, by our optimiser, in which a learned potential only chooses the next point. Each energy is then a single point with a search for lower electronic states, magnetic ones included. The values in HSE06-D3(BJ), rev-vdW-DF2, RPBE and ωB97M-V are such single points on r²SCAN+rVV10's structures, and not those methods' own minima or saddles. RPBE has no dispersion term, so can put a state that dispersion binds, as it does a large adsorbed molecule, far too high.", "search": "Each changed surface was searched with the potential PET-MAD-S 1.6, learned from r²SCAN without spin, with D3(BJ) added, in 432 to 480 relaxations from random starts, short hot dynamics, ligands placed anew and hops of anions. Only forms in which every ligand is whole and bonded to the reacting atom, and no other metal atom has moved by over 1.6 Å, were counted. Those counts include a deeper search, from new starts and with more moves of anions, for the surface with 2 OCH₃ on its Zr atom and 2 F fewer, the surface with 3 OCH₃ on its Zr atom and 3 F fewer and the surface without its Zr atom and 4 F. Molecules' shapes and spins were searched with the learned potential OrbMol-v2. DFT relaxed the lowest one or few of each, and its own lowest is given. A lower form may exist."}, "known_errors": ["This sort missed our check against the temperatures at which chlorosilanes and TiCl₄ begin to etch fluoride powders, which tests only an order. Over 17 cases, the energy of an atom's whole removal from one flat face in r²SCAN+rVV10 put 28 of 38 like pairs (74%) in the measured order, where the mark was 75% and chance gives 50%. Those cases rest on seven slabs, and no other ligand or sort of surface was tested.", "Those repeats were made without any deeper search. On halides, slabs with 1.5 to 2.1 times the atoms changed 12 cases' energies by 0.076 eV on average (2.1% of their mean size), and by at most 0.22. VASP, on the same structures and where it found the same total moments, changed 26 cases' energies by 0.035 eV on average (1.3% of their mean size), and by at most 0.18. A finer k-mesh changed 24 cases' energies by 0.007 eV on average (0.2% of their mean size), and by at most 0.08.", "With two or more ligands on the atom, one search alone can miss a far lower form. ", "Molecules and crystals passed our check of the changes between like cases, against measured or tabulated enthalpies, which include the vibrations that these energies lack. r²SCAN+rVV10's mean errors, with their shares of the enthalpies' mean size, were 0.17 eV (5%) for 19 sublimations of halides, 0.10 eV (9%) for 13 gaseous dimers and adducts, 0.31 eV (33%) for 9 gas reactions that each exchange two to four F for Cl (half of it from InF₃ alone) and 0.33 eV (35%) for 4 reactions that form gaseous acetylacetonates. In the first two groups its values mostly lie above the enthalpies. On r²SCAN+rVV10's structures the four shares were 4, 8, 50 and 52% in HSE06-D3(BJ); 11, 10, 39 and 46% in rev-vdW-DF2; 43, 42, 41 and 53% in RPBE; 4, 5, 35 and 24% in ωB97M-V.", "Energies are electronic ones, extrapolated to no smearing, with no zero-point, thermal or entropy terms and no spin–orbit coupling. They hold for this slab and coverage, and the slab's size wasn't varied for this case.", "These are differences between minima. No barrier was calculated, nor any decomposition of the ligands, and each gas is the one written molecule, though some would condense or form larger ones."], "doubts": ["An amorphous surface has many unlike sites, and this is one site of one small model."], "values": [{"quantity": "energy to take up the last ligand from its acid", "definition": "[the surface with 2 OCH₃ on its Zr atom and 2 F fewer] + CH₃OH → [the surface with 3 OCH₃ on its Zr atom and 3 F fewer] + HF", "eV": {"r²SCAN+rVV10": 0.29, "HSE06-D3(BJ)": 0.3, "rev-vdW-DF2": 0.27, "RPBE": 0.73, "ωB97M-V": 0.29}, "agreement": "The 4 methods with dispersion agree on the sign, and span 0.03 eV, or 10% of r²SCAN+rVV10's value. RPBE, without dispersion, has the same sign as r²SCAN+rVV10."}, {"quantity": "energy for the atom to leave with its ligands", "definition": "[the surface with 3 OCH₃ on its Zr atom and 3 F fewer] → [the surface without its Zr atom and 4 F] + ZrF(OCH₃)₃", "eV": {"r²SCAN+rVV10": 3.79, "HSE06-D3(BJ)": 3.54, "rev-vdW-DF2": 3.2, "ωB97M-V": 3.73}}, {"quantity": "energy for the atom to leave as its plain halide", "definition": "[the starting surface] → [the surface without its Zr atom and 4 F] + ZrF₄", "eV": {"r²SCAN+rVV10": 2.97, "HSE06-D3(BJ)": 2.73, "rev-vdW-DF2": 2.39, "ωB97M-V": 2.97}}, {"quantity": "energy of the whole removal from this site", "definition": "[the starting surface] + 3 CH₃OH → [the surface without its Zr atom and 4 F] + ZrF(OCH₃)₃ + 3 HF", "eV": {"r²SCAN+rVV10": 4.33, "HSE06-D3(BJ)": 3.94, "rev-vdW-DF2": 3.65, "ωB97M-V": 4.26}}, {"quantity": "energy to take up the last ligand from another reagent", "definition": "[the surface with 2 OCH₃ on its Zr atom and 2 F fewer] + Si(CH₃)₃(OCH₃) → [the surface with 3 OCH₃ on its Zr atom and 3 F fewer] + SiF(CH₃)₃", "eV": {"r²SCAN+rVV10": -0.25, "HSE06-D3(BJ)": -0.21, "rev-vdW-DF2": -0.23, "RPBE": 0.11, "ωB97M-V": -0.22}, "agreement": "The 4 methods with dispersion agree on the sign, and span 0.04 eV, or 16% of r²SCAN+rVV10's value. RPBE, without dispersion, has the opposite sign to r²SCAN+rVV10."}, {"quantity": "energy of the whole removal from this site by that reagent", "definition": "[the starting surface] + 3 Si(CH₃)₃(OCH₃) → [the surface without its Zr atom and 4 F] + ZrF(OCH₃)₃ + 3 SiF(CH₃)₃", "eV": {"r²SCAN+rVV10": 2.69, "HSE06-D3(BJ)": 2.41, "rev-vdW-DF2": 2.14, "ωB97M-V": 2.71}}], "notes": ["In the search for the surface with 3 OCH₃ on its Zr atom and 3 F fewer, the learned potential met a form 0.34 eV below its own lowest, in which a ligand was no longer bonded to the reacting atom, and which DFT didn't calculate. That form was passed over, so the state may be metastable."], "states": {"about": "All of these are r²SCAN+rVV10's, unless a key names another method. An atom's number is its place in the cell, and a bonded neighbour is any atom within about 1.3 times the sum of the covalent radii. A slab's gap and edges are those of the whole thin slab at its k-points, surface states and underside included, so they aren't the material's own. Where a molecule has no bound empty level, its LUMO is a state of its box. The dipole is the whole cell's, and is positive where its positive end is on top. Numbers differ from state to state. Positions are those of the reacting atom, its ligands and their bonded neighbours, or of the atoms around a vacancy, with the vacuum along +z.", "each": [{"state": "the starting surface", "formula": "Zr₂₁F₈₄", "bonded_neighbours_Å": {"Zr91": "F26 1.87, F61 2.02, F31 2.03, F56 2.04, F35 2.05, F71 2.12"}, "bonds_that_tie_it_to_the_surface_Å": {"Zr91": [2.02, 2.03, 2.04, 2.05, 2.12]}, "bader_charges_e": {"Zr91": 2.89}, "gap_eV": {"r²SCAN+rVV10": 5.57, "HSE06-D3(BJ)": 7.06}, "band_edges_from_the_vacuum_eV": {"r²SCAN+rVV10": {"highest_filled": -10.66, "lowest_empty": -5.09}, "HSE06-D3(BJ)": {"highest_filled": -11.84, "lowest_empty": -4.78}}, "dipole_e_Å": -0.31, "positions_Å": "F26 0.28 5.49 17.56; F31 -1.58 5.10 15.17; F35 2.39 5.20 15.39; F56 0.40 7.38 15.39; F61 0.55 3.36 15.47; F71 0.56 5.50 13.59; Zr91 0.37 5.36 15.69"}, {"state": "the surface with 2 OCH₃ on its Zr atom and 2 F fewer", "formula": "Zr₂₁C₂H₆O₂F₈₂", "other_starts_relaxed_by_dft_lie_higher_by_eV": [0.0, 0.0, 0.05], "bonded_neighbours_Å": {"Zr89": "O104 1.87, O109 2.04, F26 2.08, F31 2.08, F69 2.12, F27 2.30, F55 2.64"}, "bonds_that_tie_it_to_the_surface_Å": {"Zr89": [2.08, 2.08, 2.12, 2.3, 2.64]}, "ligands'_bonds_to_metal_atoms_Å": ["OCH₃: O104–Zr89 1.87", "OCH₃: O109–Zr89 2.04, O109–Zr103 2.26"], "rise_from_its_starting_place_Å": -0.15, "bader_charges_e": {"Zr89": 2.77, "O104": -1.17, "O109": -1.2, "sum over the ligands": -1.1}, "gap_eV": {"r²SCAN+rVV10": 3.88, "HSE06-D3(BJ)": 5.04}, "dipole_e_Å": 0.41}, {"state": "the surface with 3 OCH₃ on its Zr atom and 3 F fewer", "formula": "Zr₂₁C₃H₉O₃F₈₁", "other_starts_relaxed_by_dft_lie_higher_by_eV": [0.0, 0.31, 0.33], "bonded_neighbours_Å": {"Zr88": "O113 1.89, O108 2.05, O103 2.15, F68 2.12, F30 2.14, F26 2.19"}, "bonds_that_tie_it_to_the_surface_Å": {"Zr88": [2.12, 2.14, 2.19]}, "ligands'_bonds_to_metal_atoms_Å": ["OCH₃: O103–Zr88 2.15, O103–Zr92 2.16", "OCH₃: O108–Zr88 2.05, O108–Zr102 2.22", "OCH₃: O113–Zr88 1.89"], "rise_from_its_starting_place_Å": -0.17, "bader_charges_e": {"Zr88": 2.75, "O103": -1.22, "O108": -1.21, "O113": -1.17, "sum over the ligands": -1.73}, "gap_eV": {"r²SCAN+rVV10": 3.8, "HSE06-D3(BJ)": 4.95}, "band_edges_from_the_vacuum_eV": {"r²SCAN+rVV10": {"highest_filled": -7.76, "lowest_empty": -3.96}, "HSE06-D3(BJ)": {"highest_filled": -8.6, "lowest_empty": -3.64}}, "dipole_e_Å": 0.54}, {"state": "CH₃OH", "formula": "CH₄O", "bonded_neighbours_Å": {"H1": "O2 0.96"}, "bader_charges_e": {"H1": 0.56, "O2": -1.11}}, {"state": "HF", "formula": "HF", "bonded_neighbours_Å": {"H1": "F2 0.92"}, "bader_charges_e": {"H1": 0.72, "F2": -0.72}}, {"state": "the surface without its Zr atom and 4 F", "formula": "Zr₂₀F₈₀", "other_starts_relaxed_by_dft_lie_higher_by_eV": [0.04, 0.15, 0.18, 0.2], "bonded_neighbours_Å": {"F26": "Zr81 1.88", "F67": "Zr86 2.07, Zr82 2.27", "Zr81": "F26 1.88, F5 2.03, F22 2.06, F23 2.13, F55 2.13, F24 2.14, F15 2.39", "Zr82": "8 F at 1.87 to 2.27", "Zr86": "8 F at 2.04 to 2.71", "F34": "Zr90 1.88", "Zr100": "F20 1.88, F30 1.91, F47 2.07, F39 2.08, F45 2.10, F68 2.21", "Zr91": "F40 1.86, F33 2.06, F15 2.08, F19 2.12, F18 2.14, F1 2.26, F58 2.27"}, "gap_eV": {"r²SCAN+rVV10": 5.75, "HSE06-D3(BJ)": 7.24}, "dipole_e_Å": -0.05, "positions_Å": "F26 10.08 4.78 15.34; F34 16.35 15.96 15.55; F67 12.20 6.80 13.77; Zr81 9.21 3.91 13.92; Zr82 11.97 9.03 14.14; Zr86 11.76 6.28 11.81; Zr91 7.92 8.02 14.15; Zr100 13.15 12.91 14.83"}, {"state": "ZrF(OCH₃)₃", "formula": "ZrC₃H₉O₃F", "bonded_neighbours_Å": {"Zr1": "O13 1.92, O3 1.92, O8 1.92, F2 1.93"}, "bader_charges_e": {"Zr1": 2.65, "F2": -0.73, "O3": -1.25, "O8": -1.25, "O13": -1.25}, "homo_lumo_gap_eV": {"r²SCAN+rVV10": 6.31, "HSE06-D3(BJ)": 6.84}, "positions_Å": "Zr1 9.17 9.49 8.96; F2 10.93 8.96 8.37; O3 7.98 7.99 8.81; C4 7.02 6.97 8.75; H5 7.42 6.11 8.21; H6 6.74 6.65 9.75; H7 6.13 7.33 8.23; O8 9.28 10.07 10.79; C9 9.21 10.52 12.11; H10 10.21 10.54 12.55; H11 8.59 9.85 12.71; H12 8.79 11.52 12.16; O13 8.55 10.93 7.84; C14 8.00 11.98 7.10; H15 8.65 12.22 6.25; H16 7.02 11.69 6.71; H17 7.89 12.87 7.72"}, {"state": "ZrF₄", "formula": "ZrF₄", "bonded_neighbours_Å": {"Zr1": "F5 1.90, F3 1.90, F2 1.90, F4 1.90"}, "bader_charges_e": {"Zr1": 2.75, "F5": -0.69}}, {"state": "Si(CH₃)₃(OCH₃)", "formula": "SiC₄H₁₂O", "bonded_neighbours_Å": {"Si1": "O14 1.65, C6 1.86, C10 1.87, C2 1.87"}, "bader_charges_e": {"Si1": 3.05, "C10": -0.73, "O14": -1.42}}, {"state": "SiF(CH₃)₃", "formula": "SiC₃H₉F", "bonded_neighbours_Å": {"Si1": "F2 1.61, C11 1.86, C3 1.86, C7 1.86"}, "bader_charges_e": {"Si1": 3.06, "F2": -0.88, "C11": -0.75}}]}, "run_times": ["r²SCAN+rVV10 relaxation in our DFT code, with the learned potential PET-MAD choosing the steps, 19 runs (100 to 117 atoms): 66 to 453 s each on 16 vCPUs (AMD EPYC, AMD EPYC 9755, Intel Xeon).", "r²SCAN+rVV10 single point in our DFT code, with a search for lower electronic states, 19 runs (100 to 117 atoms): 83 to 688 s each on 16 vCPUs (AMD EPYC, Intel Xeon, Intel Xeon 6975P-C).", "search for low forms with the learned potential PET-MAD and D3(BJ), 10 runs (100 to 117 atoms): 994 to 4,433 s each on 16 vCPUs (AMD EPYC, Intel Xeon).", "rev-vdW-DF2 single point in our DFT code, with a search for lower electronic states, 5 runs (100 to 117 atoms): 52 to 153 s each on 16 vCPUs (AMD EPYC, Intel Xeon).", "RPBE single point in our DFT code, with a search for lower electronic states, 5 runs (100 to 117 atoms): 38 to 93 s each on 16 vCPUs (AMD EPYC, Intel Xeon).", "HSE06-D3(BJ) single point in our DFT code, with a search for lower electronic states, 5 runs (100 to 117 atoms): 17 to 26 s each on one H100.", "ωB97M-V single point in our DFT code, with a search for lower electronic states, 5 runs (100 to 117 atoms): 43 to 83 s each on one H100.", "search for a molecule's low forms with the learned potential OrbMol-v2, 6 runs (2 to 18 atoms): 9 to 38 s each on 8 vCPUs (AMD EPYC, Intel Xeon).", "r²SCAN+rVV10 relaxation of a molecule in our DFT code, with the learned potential OrbMol-v2 choosing the steps, 6 runs (2 to 18 atoms): 12 to 59 s each on 16 vCPUs (AMD EPYC, Intel Xeon).", "r²SCAN+rVV10 single point of a molecule in our DFT code, with a search for lower electronic states, 5 runs (2 to 18 atoms): 32 to 57 s each on 8 vCPUs (AMD EPYC).", "rev-vdW-DF2 single point of a molecule in our DFT code, with a search for lower electronic states, 5 runs (2 to 18 atoms): 18 to 36 s each on 8 vCPUs (AMD EPYC).", "RPBE single point of a molecule in our DFT code, with a search for lower electronic states, 5 runs (2 to 18 atoms): 9 to 18 s each on 8 vCPUs (AMD EPYC).", "HSE06-D3(BJ) single point of a molecule in our DFT code, with a search for lower electronic states, 3 runs (2 to 14 atoms): 19 to 38 s each on 8 vCPUs (AMD EPYC).", "ωB97M-V single point of a molecule in our DFT code, with a search for lower electronic states, 2 runs (2 to 6 atoms): 66 to 80 s each on 8 vCPUs (AMD EPYC).", "r²SCAN+rVV10 single point of a molecule in our DFT code, with a search for lower electronic states (17 atoms): 58 s on 16 vCPUs (AMD EPYC).", "rev-vdW-DF2 single point of a molecule in our DFT code, with a search for lower electronic states (17 atoms): 28 s on 16 vCPUs (AMD EPYC).", "RPBE single point of a molecule in our DFT code, with a search for lower electronic states (17 atoms): 19 s on 16 vCPUs (Intel Xeon).", "HSE06-D3(BJ) single point of a molecule in our DFT code, with a search for lower electronic states (17 atoms): 60 s on 16 vCPUs (Intel Xeon).", "ωB97M-V single point of a molecule in our DFT code, with a search for lower electronic states (17 atoms): 386 s on 16 vCPUs (Intel Xeon).", "HSE06-D3(BJ) single point of a molecule in our DFT code, with a search for lower electronic states, 2 runs (5 to 18 atoms): 10 to 12 s each on one H200.", "ωB97M-V single point of a molecule in our DFT code, with a search for lower electronic states, 3 runs (5 to 18 atoms): 14 to 20 s each on one H200.", "a run of our DFT code that needed more memory (14 atoms): 55 s on 8 vCPUs (AMD EPYC)."]}